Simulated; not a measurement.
{"guest": "Mo", "face": "γ-TiAl(110)", "about": "Mo in place of Al, from the face inwards. That bears on whether it gathers at the face of a growing film of TiAl, or is buried in it. The face was cut from the crystal with a = 2.81, c = 4.06 Å, with Al outermost. Its indices are those of the usual four-atom cell, whose a is √2 times that one. In r²SCAN+rVV10 a thinner clean slab has a lower magnetic state, which isn't used.", "method": "Plane-wave PAW DFT in VASP 6.6.1, with its usual datasets at 450 eV. rev-vdW-DF2 made the structures, from the proposals of the learned potential PET-MAD. RPBE, BEEF-vdW and r²SCAN+rVV10 are single points on those, with all lengths scaled to each one's own lattice. The face is an ideal one, in a small cell with no other defect, and energies are electronic unless they say otherwise. The slab is Al30Ti24, 11.2 Å thick with its lowest 18 atoms held, in a cell of 0.68 nm² by 24.7 Å. Its k-mesh is 3×3 for structures and 4×4 shifted for energies, which are extrapolated from a Gaussian smearing of 0.2 eV, and have a dipole correction. The slab's runs have no spin, and each state was tested for a magnet from one start in rev-vdW-DF2. Against rev-vdW-DF2's, lengths are +1.2% in RPBE, +0.4% in BEEF-vdW, +0.0% in r²SCAN+rVV10. The guest is counted from solid Mo, and the atom that it replaces from solid Al, which needn't be in equilibrium with this compound.", "search": "One Al atom was replaced in each of 3 of its planes. At each site, PET-MAD relaxed 32 starts up to 1.5 Å off the site, and DFT the lowest one or two that stayed within 2.4 Å of it and left the other atoms on theirs. Any structure in which whole planes of the film had slid was set aside, even if lower, since these values are for the unfaulted film. The guest may be lower between the atoms, on top of the face, or where a neighbour has filled the site, none of which is sought here, and nor is any barrier.", "known_errors": ["Our check against measurements, mostly quoted ones, had only lone atoms in pure metals, with no halogen and only two on a lattice site. It added the interstitials' zero-point energies. For the deepest H's energy against the enthalpy of solution in the bulk, in 14 cases (H), rev-vdW-DF2 was off by a mean 0.11 eV (24% of their mean size), and by 21% in the changes between them, which met our mark. The first figure is 42% in RPBE, 52% in BEEF-vdW and 23% in r²SCAN+rVV10. For the face's state against the deepest, beside the enthalpy of segregation, in 15 cases (C, S, Si and H), rev-vdW-DF2 was off by a mean 0.29 eV (23% of their mean size), and by 56% in the changes between them, which missed our mark. The first figure is 25% in RPBE, 25% in BEEF-vdW and 30% in r²SCAN+rVV10. Those on a lattice site were off by 0.70 eV (50%) and 0.75 eV (79%), against measurements that we had marked beforehand as weak.", "In random samples, the differences between a case's states and tops moved by a mean 0.01 eV (1% of their mean size) and at most 0.10 eV, in 174 cases, with two more k-points each way in rev-vdW-DF2. Lone atoms' formation energies then moved by a mean 0.01 eV (1% of their mean size) and at most 0.14 eV, in 171 cases. The Bader charges' grid wasn't tested.", "Our DFT code, a second code with its own datasets, differed on the energies between states and tops by a mean 0.02 eV (1% of their mean size) and at most 0.14 eV, in 122 cases, and in r²SCAN+rVV10 by a mean 0.02 eV (1% of their mean size) and at most 0.15 eV, in 122 cases. It didn't repeat the formation energies.", "On lattice sites, a larger slab moved those differences in rev-vdW-DF2 by a mean 0.11 eV (13% of their mean size) and at most 0.53 eV, in 18 cases, and the formation energies by a mean 0.09 eV (5% of their mean size) and at most 0.59 eV, in 20 cases.", "Between the atoms, a larger slab moved those differences in rev-vdW-DF2 by a mean 0.08 eV (4% of their mean size) and at most 0.37 eV, in 9 cases, and the formation energies by a mean 0.05 eV (4% of their mean size) and at most 0.20 eV, in 9 cases.", "With three times the starts, on the same potential, 1 of 119 states and 1 of 15 tops were new or over 0.05 eV lower."], "sites": [{"site_under_the_outermost_atoms_Å": 0.0, "the_guest_lies": "in the site", "formation_energy_eV": {"rev-vdW-DF2": 1.54, "RPBE": 1.35, "BEEF-vdW": 1.41, "r²SCAN+rVV10": 1.64, "range": "0.29 eV, 20% of their mean size", "signs": "agree"}, "energy_over_that_at_5.5_Å_eV": {"rev-vdW-DF2": 0.85, "RPBE": 0.68, "BEEF-vdW": 0.7, "r²SCAN+rVV10": 0.79, "range": "0.17 eV, 23% of their mean size", "signs": "agree"}, "in_rev-vdW-DF2": {"move_off_the_site_Å": 0.09, "height_over_the_clean_face's_outermost_atoms_Å": -0.09, "nearest_neighbours_Å": {"Ti": [2.6, 2.6, 2.64, 2.65], "Al": [2.66, 2.83, 2.83]}, "bader_charge_e": -1.2, "largest_move_of_a_film_atom_Å": 0.17, "it_and_its_neighbours_Å": "Mo 0.00 0.00 -0.09; Ti 2.22 -0.67 -1.25; Ti -2.23 0.67 -1.25; Ti 1.38 1.92 -1.27; Ti -1.38 -1.92 -1.27; Al 0.00 0.00 -2.75; Al 0.91 -2.68 0.03; Al -0.91 2.68 0.03"}}, {"site_under_the_outermost_atoms_Å": 2.7, "the_guest_lies": "in the site", "formation_energy_eV": {"rev-vdW-DF2": 0.8, "RPBE": 0.76, "BEEF-vdW": 0.81, "r²SCAN+rVV10": 0.95, "range": "0.19 eV, 23% of their mean size", "signs": "agree"}, "energy_over_that_at_5.5_Å_eV": {"rev-vdW-DF2": 0.1, "RPBE": 0.09, "BEEF-vdW": 0.1, "r²SCAN+rVV10": 0.09, "range": "0.01 eV, of values near zero", "signs": "agree"}, "in_rev-vdW-DF2": {"move_off_the_site_Å": 0.01, "height_over_the_clean_face's_outermost_atoms_Å": -2.75, "nearest_neighbours_Å": {"Ti": [2.76, 2.76, 2.78, 2.79, 2.8, 2.81, 2.81, 2.81], "Al": [2.8, 2.8, 2.8, 2.82]}, "bader_charge_e": -1.47, "largest_move_of_a_film_atom_Å": 0.09, "it_and_its_neighbours_Å": "Mo 0.00 0.00 -2.75; Ti -2.29 0.68 -4.13; Ti 2.29 -0.69 -4.13; Ti 1.40 1.96 -4.14; Ti -1.40 -1.96 -4.15; Al 0.00 0.00 -5.55; Ti 2.31 -0.68 -1.31; Al -0.91 2.65 -2.71; Al 0.91 -2.65 -2.71; Ti -2.31 0.68 -1.31; Ti -1.41 -1.96 -1.31; Ti 1.41 1.96 -1.31; Al 0.00 0.00 0.07"}}, {"site_under_the_outermost_atoms_Å": 5.5, "the_guest_lies": "in the site", "formation_energy_eV": {"rev-vdW-DF2": 0.69, "RPBE": 0.67, "BEEF-vdW": 0.71, "r²SCAN+rVV10": 0.86, "range": "0.19 eV, 26% of their mean size", "signs": "agree"}, "in_rev-vdW-DF2": {"move_off_the_site_Å": 0.01, "height_over_the_clean_face's_outermost_atoms_Å": -5.53, "nearest_neighbours_Å": {"Ti": [2.77, 2.77, 2.77, 2.77, 2.78, 2.79, 2.79, 2.79], "Al": [2.81, 2.81, 2.81, 2.82]}, "bader_charge_e": -1.48, "largest_move_of_a_film_atom_Å": 0.08, "it_and_its_neighbours_Å": "Mo 0.00 0.00 -5.53; Ti 2.30 -0.68 -4.16; Ti -2.30 0.68 -4.16; Ti -2.31 0.68 -6.91; Ti 2.31 -0.68 -6.91; Ti -1.41 -1.96 -4.15; Ti 1.42 1.96 -6.92; Ti 1.41 1.97 -4.15; Ti -1.41 -1.97 -6.92; Al -0.91 2.66 -5.53; Al 0.91 -2.66 -5.53; Al 0.00 0.00 -2.72; Al 0.00 0.00 -8.35"}}], "run_times": ["rev-vdW-DF2 single points on a crystal at several volumes in VASP, 3 runs (1 to 2 atoms): 267 to 364 s each on 16 vCPUs (AMD EPYC, Intel Xeon).", "RPBE single points on a crystal at several volumes in VASP, 3 runs (1 to 2 atoms): 19 to 44 s each on 16 vCPUs (AMD EPYC).", "BEEF-vdW single points on a crystal at several volumes in VASP, 3 runs (1 to 2 atoms): 256 to 420 s each on 16 vCPUs (AMD EPYC, Intel Xeon).", "r²SCAN+rVV10 single points on a crystal at several volumes in VASP, 3 runs (1 to 2 atoms): 94 to 143 s each on 16 vCPUs (AMD EPYC).", "a search with the learned potential PET-MAD, 4 runs (54 atoms): 35 to 69 s each on 16 vCPUs (AMD EPYC, Intel Xeon).", "rev-vdW-DF2 relaxation of a slab in VASP, with the learned potential PET-MAD choosing the steps, 5 runs (54 atoms): 562 to 738 s each on 16 vCPUs (AMD EPYC, Intel Xeon).", "rev-vdW-DF2 single point on a slab in VASP, with Bader's charges by critic2, 4 runs (54 atoms): 519 to 651 s each on 16 vCPUs (AMD EPYC).", "RPBE, BEEF-vdW and r²SCAN+rVV10 single points on a slab in VASP, 4 runs (54 atoms): 1,817 to 3,586 s each on 16 vCPUs (AMD EPYC).", "rev-vdW-DF2 test for spin in VASP, 4 runs (54 atoms): 1,357 to 2,078 s each on 16 vCPUs (AMD EPYC, Intel Xeon)."]}